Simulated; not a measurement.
{"formula": "KBiMnBr6", "space_group": "P-31c", "property": "altermagnetism and spin splitting", "method": {"name": "r²SCAN+U+rVV10 (U = 1.7 eV on Mn)", "program": "dft", "known_error": "Its classing of a given order agreed with a second analysis for all 137 antiferromagnets in our tests, so it is as sure as the calculated order and structure."}, "notes": ["These values belong to the calculated collinear order, which may well not be the real one, and another order would have others.", "The values leave out spin–orbit coupling.", "The remaining notes are on the crystal's structure and ground state.", "In our tests on five chlorides and bromides, the gap in r²SCAN with a U was up to 1.5 eV too narrow.", "With spin–orbit coupling a gap in r²SCAN+U+rVV10 is usually too narrow, so it needn't be nearer the real one than the gap without.", "r²SCAN+U+rVV10 can choose the wrong magnetic order, or give one to a crystal that really has none."], "caution": "The crystal's structure or ground state is in some doubt; see the notes after the results.", "values": {"is_altermagnet": false, "largest_spin_moment_within_a_sphere_μB": 4.57}, "structure": {"cell": {"a": 7.178, "c": 13.752}, "sites": [["K", "2b", 0, 0, 0], ["Bi", "2c", "1/3", "2/3", 0.25], ["Mn", "2d", "2/3", "1/3", 0.25], ["Br", "12i", 0.0179, 0.3777, 0.6337]], "relaxed_in": "r²SCAN+U+rVV10 (U = 1.7 eV on Mn)", "starting_structure": "a calculated one from the Alexandria database"}, "ground_state": {"method": "r²SCAN+U+rVV10", "program": "dft", "energy_above_hull_meV_per_atom": 21, "magnetic_order": "antiferromagnetic", "kind_of_order_is_decided_in_this_method": false}, "notes_on_the_results": {"notes": ["In the calculated order, spins are opposed in 2/3 of the Mn–Mn pairs at 7.18 Å and in 2/3 at 8.03 Å. The real crystal's pattern can be another.", "It isn't an altermagnet, since a translation takes one spin's atoms to the other's, which makes the two spins' bands the same at every k-point. None of the orders that were searched is one.", "The remaining notes are on the crystal's structure and ground state.", "The magnetic order is undecided, since the lowest states are too close to rank with confidence. The spins lie 7.2 Å or more apart and hardly couple, so they would be paramagnetic at all but the lowest temperatures.", "The gap depends on the order: in r²SCAN+U+rVV10 and on the same k-points, another state, with a net moment of 5.0 μB per formula unit, has a gap that is 0.06 eV narrower.", "The ground state's band edges weren't searched for again with spin–orbit coupling, so its gap with that may be too wide."]}}